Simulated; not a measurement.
{"formula": "EuSnI4", "space_group": "P2/m", "property": "refractive index and optical absorption", "method": {"name": "r²SCAN+rVV10 by independent particles, moved to HSE06's gap, without excitons, local fields, phonons or spin–orbit coupling", "program": "dft", "known_error": "In our test on PbTe, whose gap spin–orbit coupling nearly closes, this method falsely made it a solar cell of 28% efficiency."}, "notes": ["Spin–orbit coupling, which is left out, narrows the band gap by an estimated 0.31 eV, and may move the onsets by as much. A solar cell's efficiency could be far from this one.", "The onsets share the error of HSE06's gap. In our tests on three rock-salt chalcogenides of divalent europium, HSE06's gap was 1 to 1.5 eV narrower than the measured one, and we have no test on its other compounds.", "Coordinates of k are in the reciprocal axes of the conventional cell.", "The remaining notes are on the crystal's structure and ground state.", "r²SCAN can make the volume of a compound of divalent Eu 5% too small.", "r²SCAN puts europium's filled 4f states too high, so the real gap may be much wider than r²SCAN's.", "With spin–orbit coupling a gap in r²SCAN+rVV10 is usually too narrow, so it needn't be nearer the real one than the gap without.", "r²SCAN+rVV10 can choose the wrong magnetic order, or give one to a crystal that really has none."], "caution": "Some of these results are doubtful; see the notes after them.", "structure": {"cell": {"a": 6.978, "b": 4.557, "c": 7.949, "beta": 90.3}, "sites": [["Eu", "1a", 0, 0, 0], ["Sn", "1f", 0, 0.5, 0.5], ["I", "2m", 0.26, 0, 0.337], ["I", "2n", 0.2631, 0.5, 0.8296]], "relaxed_in": "r²SCAN+rVV10", "starting_structure": "a calculated one from the Alexandria database"}, "values": {"refractive_index_at_long_wavelengths": 2.13, "electronic_permittivity": 4.55, "refractive_index_at_589_nm": 2.23, "refractive_index_at_589_nm_by_polarisation": {"along a": 2.17, "along c": 2.24, "along b": 2.27}, "birefringence_at_long_wavelengths": 0.071, "birefringence_at_589_nm": 0.095, "abbe_number": null, "onset_of_direct_absorption_at_1_per_μm_eV": 2.77, "onset_above_band_gap_eV": 0.2, "onset_of_direct_absorption_at_10_per_μm_eV": 4.91, "direct_absorption_at_589_nm_per_μm": 0, "efficiency_of_an_ideal_solar_cell_0.5_μm_thick_by_direct_absorption_percent": 6.5}, "ground_state": {"method": "r²SCAN+rVV10", "program": "dft", "energy_above_hull_meV_per_atom": 5, "magnetic_order": "ferromagnetic", "kind_of_order_is_decided_in_this_method": false}, "notes_on_the_results": {"notes": ["Spin–orbit coupling takes much of r²SCAN+rVV10's gap, so this spectrum, which lacks it, may be far from the real one.", "Every transition is moved up by 1.81 eV, which makes the least direct gap 2.59 eV, as in HSE06. The band gap in HSE06 is 2.56 eV, and without a phonon or the flip of a spin nothing is absorbed between the two.", "The transition across r²SCAN+rVV10's least direct gap, at a point near k = (0.13, 0, 0), is forbidden or nearly so: its Kane energy 2|p|²/m is under 0.01 eV. The first transition at that point whose mean Kane energy is 1 eV or more lies 2.39 eV higher.", "Some polarisation reaches 1 per μm at 2.68 eV, and at 3.18 eV all of them do, a spread of 0.50 eV. The first polarisation lies at 29° from a and the last nearly perpendicular to the bc plane, 34° apart. In between, the strongest absorption falls back to 1.2 per μm, at 3.06 eV.", "Up to 10 eV, the mean ε₂, smoothed by 0.1 eV, has peaks of 0.82 at 3.3 eV, 7.8 at 5.5 eV and 9.3 at 6.7 eV.", "The mean index rises by 0.0874 from 656 to 486 nm, for an Abbe number of 14.0, which doesn't count, since the crystal absorbs at or near those wavelengths.", "Sunlight (AM1.5G) offers 5.5 mA/cm² above the band gap of 2.56 eV, of which a film 500 nm thick on a mirror, with no reflection at its front, absorbs 3.1. With only the radiative loss of a perfect absorber with that gap, a film's efficiency would be 6.5%. That is as uncertain as the absorption near the edge.", "The shift exceeds the gap that it corrects, so the strength of the absorption near the edge is uncertain. Where that absorption is strong, the index is uncertain too, even at long wavelengths. In a magnet one shift for all transitions is crude, and those within an ion's own shell, which colour many such crystals, are missing. Local fields would lower the index and the absorption most for light polarised perpendicular to its layers. In our tests on four layered semiconductors, that index less the one within the layers was 0.2 to 0.6 too high, so a large birefringence may be half the real one, and a small one many times too small or of the wrong sign. If p, d or f levels of I form a band edge, spin–orbit coupling mixes them, which can brighten a weak or forbidden transition, though not one that parity forbids, and can shrink the spread between polarisations. r²SCAN+rVV10 misplaces the f levels of Eu, so the transitions from or to them are unreliable.", "The remaining notes are on the crystal's structure and ground state.", "The magnetic order is undecided, since the lowest states are too close to rank with confidence."]}, "run_times": {"this_property": ["HSE06 single point with band energies (6 atoms, 45 k-points, bands at 10 k-points, spin-polarised): 68 s on 16 vCPUs (Intel Xeon).", "r²SCAN+rVV10 single point with independent-particle optics (6 atoms, 144 k-points, 36-point k-mesh for the optics, 108 bands, k·p interpolation between the k-points, spin-polarised): 54 s on 16 vCPUs (Intel Xeon).", "r²SCAN+rVV10 single point with independent-particle optics (6 atoms, 144 k-points, 1 k-point for the optics, 24 empty bands, spin-polarised): 28 s on 16 vCPUs (AMD EPYC).", "Together these used 40 vCPU-minutes."]}}